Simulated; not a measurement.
{"step": "Zn(C2H5)Cl* → Zn(C2H5)* + Cl*", "face": "W(110)", "about": "Part of a network of reactions for the thermal atomic layer deposition of W on itself. The slab was cut from the crystal at rev-vdW-DF2's lattice (a = 3.172 Å), and is 6.7 Å thick, with its lowest 50% of atoms held. In rev-vdW-DF2's tests of this slab with Cl, CO and an adatom, a finer k-mesh than the energies' moved an energy of adsorption by up to 0.04 eV (2.1%), a wider cell (where the site was the same) by 0.010 eV (0.5%), and more held layers by 0.02 eV (0.8%), where the percentages are of those energies' mean size.", "method": "Plane-wave PAW DFT in our DFT code. rev-vdW-DF2 made the structures and vibrations, from starts that learned potentials proposed, and r²SCAN+rVV10, optB88-vdW and RPBE are single points on those structures. optB88-vdW is close kin to rev-vdW-DF2, so their agreement shows little, and RPBE has no dispersion, so it binds large fragments too weakly. A star marks what is adsorbed. Each fragment is alone in its cell on a clean face, where a film that grows is crowded and rough. Energies are electronic, with no zero-point energy unless they say so. The slab is W64, with its lowest 32 atoms held, in a cell of 1.14 nm² by 30 Å, with a dipole correction. Its k-mesh is 3×3 for structures and 3×3 for energies, which are extrapolated from a Gaussian smearing of 0.2 eV. Each energy had a search for lower electronic states. rev-vdW-DF2's also tested for a magnet, and the other methods have spin only where it found one. Wavenumbers are with the slab held still, so by the reduced mass the stretch of a bond to one of its atoms is too low, by up to about half where that atom is much the lighter. Reactants and products are each at their lowest found, and apart, from runs that aren't among those timed here. Free molecules and solids were relaxed in rev-vdW-DF2 too, in cells and meshes of their own, and each method has one cutoff for them and the slab. Atoms count as bonded within 1.22 times the sum of their covalent radii plus 0.1 Å, and hollows of different stacking aren't told apart.", "search": "The learned potential PET-MAD began 18 scans and 40 guesses with the bonds half made, and refined the lowest, which it also tried at 24 other places. Another learned potential climbed from 32 copies of the lowest tops. DFT tried 1 of the lowest paths, and a lower one may exist. Moves between sites and conformers are taken to be faster than the step. One calculator jumped between all these structures, which is the likely cause of any warning on its trajectory's energy.", "known_errors": ["Against 15 barriers of small molecules on Ru, Rh, Ir and NiAl, derived from measurements (three are those of functionals that match molecular beams, one of them RPBE), the mean absolute error was 0.41 eV (46% of the mean size) in rev-vdW-DF2, 0.50 (55%) in r²SCAN+rVV10, 0.35 (39%) in optB88-vdW and 0.16 (18%) in RPBE. On average rev-vdW-DF2 put the 7 from the gas 0.56 eV (77%) too low, the 5 splittings on the surface 0.29 eV (31%) too low and the 3 recombinations 0.28 eV (22%) too high. In rev-vdW-DF2, 29 differences between them of over 0.2 eV (0.87 on average) were 58% off, and 86% had the right sign. So rev-vdW-DF2 missed our pass mark (0.2 eV and 25%, with differences under 50% off and 85% right in sign). RPBE met it. Trends between faces are barely tested. No measured case had a halogen, a precursor or a large ligand, or was on Mo or a silicide.", "In all 26 whole reactions that were checked against tabulated enthalpies (of metal halides, carbonyls and RuO₄), all four methods put the way from the gaseous precursor to the film too far uphill, by a mean 1.6 to 1.9 eV a molecule (47% to 57% of the mean size). Their spread doesn't show this error, and how it's shared among the steps is unknown.", "A random 162 steps were searched again on PET-MAD alone, about three times as hard and from another seed. In rev-vdW-DF2 its top was over 0.1 eV lower (about 14% of a typical barrier) in 24, and that much higher in 11. Only 10 of the lower ones were converged saddles that lead to the products, and those were at most 0.5 eV lower.", "As a test of the program alone, VASP made r²SCAN+rVV10 single points on the same structures for 1099 steps of smaller fragments without spin. Its barriers differed from our DFT code's by a mean 0.004 eV (0.6% of their mean size), and by at most 0.03."], "outcome": "On the lowest proposed path DFT found no saddle, and its start relaxed straight to the products. The top is no stationary point: DFT relaxed it with its reacting coordinates held where PET-MAD's path was highest, and with springs on any other bond within the adsorbate that was about to part. Its distances from the slab were held too, as a first relaxation slid away from that point or was otherwise unsound.", "in_rev-vdW-DF2": {"apart": {"Zn(C2H5)*": "Zn to 3 W", "Cl*": "Cl to 3 W"}, "along_the_path": {"top": {"eV_against_the_top_on_the_structures_mesh": 0.0, "parting_Zn1–Cl9_Å": 2.08, "bonded": "no bond to the slab"}, "after": {"eV_against_the_top_on_the_structures_mesh": -2.15, "parting_Zn1–Cl9_Å": 3.17, "bonded": "Zn to 3 W; Cl to 3 W"}}, "at_the_top": {"bonds_to_the_slab_Å": "none, and the nearest contact is 3.81 Å", "own_bonds_Å": {"Zn1–C2": 1.93, "C2–H3": 1.1, "C2–H4": 1.1, "C2–C5": 1.53, "C5–H6": 1.1, "C5–H7": 1.1, "C5–H8": 1.1, "Zn1–Cl9": 2.08}, "bader_charge_e": -0.01, "bader_charges_e": {"Zn1": 0.82, "C2": -0.26, "H3": -0.0, "H4": 0.0, "C5": 0.04, "H6": -0.01, "H7": -0.01, "H8": -0.01, "Cl9": -0.59}, "work_function_eV": {"clean": 5.02, "with_it": 4.14}, "largest_move_of_a_slab_atom_Å": 0.01, "wavenumbers_cm-1": "37i 24i 12i 13 15 34 74 105 241 245 392 561 641 927 946 1000 1176 1219 1373 1411 1453 1458 2930 2945 2983 2986 3010", "structure_Å": "Zn1 0.00 0.00 5.22; C2 -0.58 0.83 6.86; H3 0.18 1.58 7.13; H4 -1.51 1.39 6.63; C5 -0.80 -0.17 7.99; H6 -1.11 0.34 8.92; H7 -1.59 -0.90 7.75; H8 0.11 -0.74 8.23; Cl9 0.63 -0.98 3.49"}}, "notes": ["Zn(C2H5)Cl* has no energy, as it relaxed to Zn(C2H5)* + Cl*.", "No barrier was sought between the gas and its adsorbed state."], "run_times": ["a search for a fragment's poses with the learned potential PET-MAD (73 atoms): 524 s on 16 vCPUs (Intel Xeon).", "a search for a step's saddles with the learned potential PET-MAD (73 atoms): 407 s on 16 vCPUs (Intel Xeon).", "rev-vdW-DF2 search for a saddle and its ends in our DFT code, with the learned potential PET-MAD choosing the steps (73 atoms): 1,852 s on 16 vCPUs (AMD EPYC).", "rev-vdW-DF2 relaxation of a slab in our DFT code (64 atoms): 78 s on 16 vCPUs (Intel Xeon).", "rev-vdW-DF2 single point on a slab in our DFT code, with a search for lower electronic states, 3 runs (64 to 73 atoms): 45 to 855 s each on 16 vCPUs (AMD EPYC, Intel Xeon).", "r²SCAN+rVV10 single point on a slab in our DFT code, with a search for lower electronic states, 2 runs (64 to 73 atoms): 192 to 330 s each on 16 vCPUs (AMD EPYC, Intel Xeon).", "optB88-vdW single point on a slab in our DFT code, with a search for lower electronic states, 2 runs (64 to 73 atoms): 65 to 114 s each on 16 vCPUs (AMD EPYC, Intel Xeon).", "RPBE single point on a slab in our DFT code, with a search for lower electronic states, 2 runs (64 to 73 atoms): 83 to 104 s each on 16 vCPUs (Intel Xeon).", "searches for saddles and their ends with a learned potential, and not DFT (73 atoms): 53 s on one shared H100.", "rev-vdW-DF2 relaxation of a held top in our DFT code, with the learned potential PET-MAD choosing the steps (73 atoms): 95 s on 16 vCPUs (AMD EPYC).", "rev-vdW-DF2 force constants of an adsorbate by finite differences in our DFT code, 2 runs (73 atoms): 851 to 1,290 s each on 16 vCPUs (AMD EPYC)."]}